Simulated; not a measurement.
{"formula": "CsPtTeO6", "space_group": "P312", "property": "magnetic ordering temperature, exchange couplings and magnons", "method": {"name": "r²SCAN linear response, with a classical Monte Carlo", "program": "The DFT code and UppASD 6.0.2"}, "notes": ["These values belong to the calculated collinear order, which may well not be the real one, and another order would have others.", "The spins are turned slightly, with all the electrons free to relax, and the energy is mapped on E = −Σ J e·e over pairs of unit vectors, so a positive J favours parallel spins.", "The Curie–Weiss temperature is much rougher than an ordering temperature, and can have the wrong sign where couplings compete.", "A coupling's neighbours are the number of such pairs that an atom of its first site has, on average.", "The values leave out spin–orbit coupling.", "The remaining notes are on the crystal's structure and ground state.", "The ground state's two gaps alone don't show whether spin–orbit coupling has inverted the bands.", "Without a U, r²SCAN can turn an insulating oxide or halide with moments into a metal.", "r²SCAN can give a metal moments that are too large, or that the real one lacks, and can choose the wrong order."], "caution": "Some of these results are doubtful; see the notes after them.", "structure": {"cell": {"a": 5.219, "c": 6.857}, "sites": [["Cs", "1a", 0, 0, 0], ["Pt", "1d", "1/3", "2/3", 0.5], ["Te", "1f", "2/3", "1/3", 0.5], ["O", "6l", 0.3793, 0.0047, 0.6589]], "relaxed_in": "r²SCAN", "starting_structure": "a calculated one from the Alexandria database"}, "values": {"curie_temperature_K": 13, "mean_field_temperature_K": 23, "curie_weiss_temperature_K": 23, "model_keeps_the_order": true, "magnon_bandwidth_meV": 16, "mean_spins_with_what_they_induce_μB": {"Pt": 1.0}, "chief_couplings": [{"pair": "Pt–Pt", "distance_Å": 5.22, "neighbours": 4, "J_meV": 2.43}, {"pair": "Pt–Pt", "distance_Å": 5.22, "neighbours": 2, "J_meV": -2.11}, {"pair": "Pt–Pt", "distance_Å": 8.62, "neighbours": 2, "J_meV": -0.05}, {"pair": "Pt–Pt", "distance_Å": 8.62, "neighbours": 10, "J_meV": 0.0}, {"pair": "Pt–Pt", "distance_Å": 9.04, "neighbours": 4, "J_meV": 0.15}, {"pair": "Pt–Pt", "distance_Å": 9.04, "neighbours": 2, "J_meV": 0.02}]}, "ground_state": {"method": "r²SCAN", "program": "dft", "energy_above_hull_meV_per_atom": 49, "magnetic_order": "ferromagnetic", "kind_of_order_is_decided_in_this_method": false}, "notes_on_the_results": {"notes": ["An oxide or a halide without a gap is often a false metal, whose couplings can be far from the real crystal's.", "In this calculation it has a gap of only 0.07 eV. That is judged on a k-mesh, between whose points so narrow a gap may close. The moment on O (0.21 μB) counts as induced, and not as a spin. Induced moments are by Hirshfeld's partitioning.", "All of one atom's couplings add up to: Pt +5.89 meV. The model fades them out between 7 and 14 Å, and each sum is of the faded ones, though the chief couplings are given whole. Pairs that the crystal's symmetry relates have different couplings in this order, which no Heisenberg model on a rigid lattice would give. One cause may be that the order strains the cell, so that the pairs' lengths differ from those listed by up to 0.13 Å. The couplings are therefore averaged, and then add up to: Pt +5.90 meV.", "In the model this order is stable against every small turn, so no spiral, canting or other order lies lower. That is for the averaged couplings. With those that were calculated, a small turn lowers this order's energy. But the DFT code, with all the couplings that its k-mesh gives and none faded out, warned that the order is unstable. So it is doubtful that the order holds, though the model keeps it.", "In one direction its order has next to no stiffness, since its layers or chains are hardly coupled or since couplings cancel, and a lone layer or chain of such spins never quite orders. So the Monte Carlo's figure is only an estimate: the temperature at which the order spreads across the finite sample that was simulated, or across one of its layers. Whether and where the real crystal orders would depend on its anisotropy and on quantum fluctuations, which are left out.", "The magnons are from linear spin-wave theory without anisotropy, and the stiffness D of ħω = Dq² is 19 meV Å², the geometric mean of three principal values that run from 0.84 to 91. That is an exchange stiffness A of 0.05 pJ/m. But the long waves depend too much on distant couplings for that to be given as a value.", "The response is on a k-mesh of 180 points, with a smearing of 0.05 eV. The DFT code warned that this smearing is too wide for a gap on that mesh, so the couplings may be far from those at 0 K. The DFT code warned that this mesh is coarse for partly filled bands, so the couplings may be far off.", "Moments this small change their size as they turn, which the model leaves out, so the temperatures may be wrong by a factor of two or more.", "The remaining notes are on the crystal's structure and ground state.", "The magnetic order is undecided, since the lowest states are too close to rank with confidence.", "A distortion to a lower symmetry strains the crystal by up to 1.8% and shifts atoms by up to 0.04 Å, which is averaged out in the structure that is given."]}, "run_times": {"this_property": ["r²SCAN single point (9 atoms, 84 k-points, spin-polarised, light settings): 29 s on 4 vCPUs (Intel Xeon).", "r²SCAN single point with exchange couplings (9 atoms, 180 k-points, spin-polarised): 90 s on 16 vCPUs (Intel Xeon).", "UppASD, classical Heisenberg Monte Carlo temperature scan with the model's ground state and spin waves (1 spin and 35 couplings per cell, supercells of some thousands of spins): 3.1 min on 2 vCPUs (AMD EPYC).", "Together these used 32 vCPU-minutes."]}}